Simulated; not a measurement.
{"material": "amorphous Al₆₂Si₃₈ oxide", "nominal_atomic_percent": {"Al": 23.05, "O": 62.83, "Si": 14.13}, "how_its_cells_were_made": "The learned potential PET-MAD-S 1.6 cooled 6 melts of about 100 atoms (starting temperature 3500 to 4000 K) at 78 to 89 K/ps, with its pressure corrected to DFT's, to 45% of their starting temperature, and then to 300 K in a few ps. VASP, in r²SCAN+rVV10 without spin, then relaxed each glass's atoms and volume at 0 K. Springs kept the hot anions from pairing. So fast a quench leaves more disorder than a real glass has, and the composition may really crystallise or unmix.", "cells": 6, "density": {"method": "The volume that VASP's r²SCAN+rVV10 gave after the learned potential's quench.", "known_error": "It was 4% from the measured density (root mean square) in 45 oxide glasses and dense films.", "g_per_cm3": 2.73}, "thermal_conductivity": {"method": "Calculated by the harmonic theory of Allen and Feldman, in r²SCAN+rVV10 without spin, by our plane-wave PAW DFT code. That relaxed each cell's atoms again at its volume, to 0.003 eV/Å, and found its force constants by perturbation theory, at 500 eV and Γ. They were interpolated to 4×4×4 wavevectors, with the long-ranged forces of the Born charges. A mode's diffusivity sums its couplings to the others by the heat flux, and we gave that sum's delta function a Gaussian's standard deviation of 1.5 to 1.6 meV, which is four spacings of the lower half of the modes. The modes have Bose–Einstein statistics, and the structure is frozen at every temperature. Anharmonicity, the long free paths of sound waves, any electrons' heat and a film's interfaces are left out.", "known_error": "It usually reads low, and it failed its check on films. For about 55 bulk oxide glasses at room temperature, it gave a median 0.8 of the measured value, and 0.65 to 1.1 for eight in ten. About a quarter of those were measured as diffusivities, which we multiplied by our own heat capacities. For 19 oxide and nitride films the median was 0.8 too, but that range was 0.5 to 1.6, and it predicted the changes between one laboratory's films no better than assuming none. In–Zn and In–Ga–Zn oxides read 0.45 to 0.75, and no oxide of Hf or Zr could be checked. Other temperatures are nearly unchecked, and the cold values can be much lower still, as Si₃N₄'s was at 100 K.", "numerical_tests": "In tests on three to fourteen oxide cells each, other k-points, a higher cutoff or HSE06 moved the value at 300 K by under 2%. Twice the atoms moved Al₂O₃'s by 2%, and SiO₂'s by −1 ± 8%. VASP's force constants, with our own sum, agreed within 3% in two cells.", "at_300_k_w_per_m_k": 1.11, "its_standard_error_over_the_cells": 0.05, "by_cell_at_300_k_w_per_m_k": {"1": 0.932, "2": 1.15, "3": 1.18, "4": 1.21, "5": 1.22, "6": 0.976}, "thermal_diffusivity_at_300_k_mm2_per_s": 0.53, "by_temperature_w_per_m_k": {"100 K": 0.478, "150 K": 0.715, "200 K": 0.89, "250 K": 1.02, "300 K": 1.11, "400 K": 1.24, "500 K": 1.31, "600 K": 1.36}}, "minimum_thermal_conductivity": {"method": "Cahill and Pohl's formula, for comparison, with the speeds of sound from Voigt's averages of VASP's r²SCAN+rVV10 elastic constants. For those a learned potential proposed how the ions follow a strain.", "known_error": "For about 75 oxides and nitrides, the value at 300 K was a median 1.0 times the measured one, and 0.7 to 1.6 for eight in ten. Such cells' Young's moduli average about a fifth under the measured ones, so the speeds are probably a tenth low.", "longitudinal_and_transverse_speeds_km_per_s": [6.82, 3.96], "at_300_k_w_per_m_k": 1.2, "at_high_temperature_w_per_m_k": 1.5}, "thermodynamics": {"method": "Our harmonic sums over the same r²SCAN+rVV10 modes of our DFT code, at constant volume.", "known_error": "They weren't checked against measurements. They leave out anharmonicity, expansion, the glass transition and the configurational entropy.", "heat_capacity_j_per_g_k": {"100 K": 0.246, "150 K": 0.41, "200 K": 0.552, "250 K": 0.67, "300 K": 0.767, "400 K": 0.907, "500 K": 0.997, "600 K": 1.06}, "vibrational_entropy_at_300_k_j_per_k_and_mole_of_atoms": 13.7, "zero_point_energy_mev_per_atom": 96.6}, "vibrations": {"method": "Our sums over the same harmonic r²SCAN+rVV10 modes and Allen–Feldman diffusivities of our DFT code, with the cells pooled. A participation ratio is 1 where all atoms share a mode's energy equally.", "known_error": "They weren't checked against measurements. In four cells of various glasses, VASP's wavenumbers agreed within about 5 cm⁻¹ (root mean square). So small a cell describes the lowest band poorly, and overstates a localised mode's participation ratio.", "columns": ["per cent of the modes", "their mean diffusivity in mm²/s", "per cent of the conductivity at 300 K", "their mean participation ratio at Γ", "per cent of the infrared intensity at Γ, by the Born charges of every cell"], "by_wavenumber_per_cm": {"0 to 100": [3.7, 1.039, 11.4, 0.39, 0.3], "100 to 200": [11.7, 0.728, 24.7, 0.49, 1.3], "200 to 300": [13.6, 0.606, 22.2, 0.49, 3.4], "300 to 400": [13.8, 0.519, 17.3, 0.48, 7.4], "400 to 500": [11.4, 0.422, 10.1, 0.48, 9.7], "500 to 600": [9.1, 0.357, 5.7, 0.4, 8.6], "600 to 700": [8.4, 0.323, 3.9, 0.34, 11.0], "700 to 800": [8.0, 0.246, 2.3, 0.28, 11.8], "800 to 900": [5.9, 0.211, 1.1, 0.18, 15.4], "900 to 1000": [4.7, 0.126, 0.4, 0.1, 7.4], "1000 to 1100": [5.3, 0.164, 0.4, 0.12, 12.4], "1100 to 1200": [3.9, 0.241, 0.4, 0.09, 10.0], "1200 to 1300": [0.6, 0.133, 0.0, 0.02, 1.2]}}, "dielectric_response": {"method": "Perturbation theory in r²SCAN+rVV10 by our DFT code, on a shifted 2×2×2 mesh, with the ions' part from the harmonic modes at Γ. One soft mode can dominate that part in a cell, so these are medians over every cell.", "known_error": "These weren't themselves checked against measurements. In 356 oxide cells both constants were a median 2% above those of a method in VASP, whose static constant erred by about 25% against measured oxides. That one was 1.6 to 1.8 times too high for five of nine films with much La or Zr, and only 0.4 to 0.6 of the four highest measured constants, those of Nb₂O₅, SrTa₂O₆, LaLuO₃ and a bismuth borate.", "electronic_dielectric_constant": 2.56, "static_dielectric_constant": 6.57, "mean_born_charges_e": {"Al": 2.77, "O": -1.73, "Si": 3.17}}, "run_times": ["r²SCAN+rVV10 relaxation, perturbation theory with a field and Allen–Feldman sums in our DFT code, 6 runs (97 to 102 atoms): 290 to 436 s each on 16 vCPUs (AMD EPYC)."]}